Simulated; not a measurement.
{"formula": "Ti4Ta2Zn3C3", "space_group": "C2/c", "property": "plasma frequency and Fermi velocity", "method": {"name": "r²SCAN", "program": "The DFT code and BoltzTraP2 26.3.1", "known_error": "In our tests on 28 metals, its plasma frequencies missed the measured ones by 13% in the median and were mostly too high, most of all in the magnets Fe and FeSn, at 1.7 and 2.6 times the measured."}, "notes": ["BoltzTraP2 interpolated the bands from 1313 irreducible k-points. The sums over the Fermi surface are at 300 K, without spin–orbit coupling. The plasma frequency is Drude's, unscreened. All electrons are taken to have one mean free path λ, which isn't calculated. Correlations that make electrons heavier are left out."], "structure": {"cell": {"a": 9.227, "b": 5.326, "c": 13.934, "beta": 102.74}, "sites": [["Ti", "8f", 0.1116, 0.0811, 0.0853], ["Ti", "8f", 0.2206, 0.0846, 0.4147], ["Ta", "8f", 0.0556, 0.4156, 0.9134], ["Zn", "4e", 0, 0.9084, 0.25], ["Zn", "8f", 0.1621, 0.4211, 0.2493], ["C", "4c", 0.25, 0.25, 0], ["C", "8f", 0.0837, 0.2486, 0.5]], "relaxed_in": "r²SCAN", "starting_structure": "a calculated one from the Open Quantum Materials Database"}, "values": {"plasma_frequency_eV": 3.06, "rms_fermi_velocity_1e5_m_per_s": 3.41, "resistivity_times_mean_free_path_1e-16_ohm_m2": 18.8, "lowest_plasma_frequency_eV": 1.97, "highest_plasma_frequency_eV": 3.49, "resistivity_times_mean_free_path_along_best_axis_1e-16_ohm_m2": 14.8, "resistivity_times_mean_free_path_along_worst_axis_1e-16_ohm_m2": 40.5}, "ground_state": {"method": "r²SCAN", "program": "dft", "energy_above_hull_meV_per_atom": 75, "magnetic_order": "none"}, "notes_on_the_results": {"notes": ["The plasma frequency is 3.49 eV along b, 3.47 at 3° from a and 1.97 at 3° from the normal to the ab plane, with a root mean square of 3.06. On their own k-mesh, these sums have 0.43 states per eV and atom at the Fermi level.", "The resistivity times λ is 40.5 × 10⁻¹⁶ Ω m² at 3° from the normal to the ab plane and 14.8 across that direction, with a harmonic mean of 18.8."]}, "run_times": {"this_property": ["r²SCAN single point with band energies, 8 runs (24 atoms, 160 k-points): from 35 s (bands at 70 k-points) to 1.9 min (bands at 656 k-points) on 16 vCPUs, summing to 8.7 min.", "BoltzTraP2, band interpolation and Boltzmann transport, 4 runs (24 atoms, 9 bands): from 3 s (70 irreducible k-points) to 8 s (1,313 irreducible k-points) on 4 vCPUs (AMD EPYC), summing to 17 s.", "Together these used 2.3 vCPU-hours."]}}